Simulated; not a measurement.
{"formula": "Cm3CoAl3Ge2", "space_group": "P-62m", "property": "optical response and colour of a metal", "method": {"name": "r²SCAN", "program": "dft", "known_error": "In our tests on 21 metals, its reflectance near 633 nm missed the measured one by 4 percentage points in the median, but by 19 to 28 in copper, TiN and AuAl₂, and in an earlier test by 38 in VN."}, "notes": ["The spectrum is that of independent particles, without local fields or spin–orbit coupling. The free electrons' damping isn't calculated, but taken as 0.1 eV. The transitions between bands are smeared by 0.1 eV, and their lifetimes, which would smooth peaks and dips, are left out.", "A reflectance is a flat surface's at normal incidence, and the colour is that of its mirror reflection in daylight. They and ε are means over polarisations. The film is free-standing and has that mean ε, and the sunlight is AM1.5G. The sphere is far smaller than the wavelength, and a value for a range is a mean over photon energy.", "These are the figures of the magnetic order that is given, and can change much with that order. The plasma energy and colour can be far off if the moments are false. Correlation, which makes the electrons of a narrow f band heavier, is left out, so the real plasma energies are probably lower. r²SCAN misplaces the f levels of Cm, so the transitions from or to them are unreliable.", "The lowest plasmon is taken as the first energy at which ε₁ rises through zero with an ε₂ under 2, or under 5 if that zero is sharp. The strongest peak of energy loss can lie far higher. Over 8 eV ε₁ often grazes zero, so the plasmon can be many eV wide, and another zero could have counted. Its energy hasn't been tested against measurement.", "The remaining notes are on the crystal's structure and ground state.", "Nearly all the compounds of Cm from which the hull is built are copies of like elements' compounds, so a missing competing phase is likelier than usual.", "r²SCAN puts the magnetic metals Cr, Fe and Co too low in energy beside many of their compounds, so one that has been made can seem unstable, most of all where that element is among its competing phases.", "r²SCAN can give a metal moments that are too large, or that the real one lacks, and can choose the wrong order."], "caution": "The crystal's structure or ground state is in some doubt; see the notes after the results.", "structure": {"cell": {"a": 7.001, "c": 4.217}, "sites": [["Cm", "3f", 0.4024, 0, 0], ["Co", "1a", 0, 0, 0], ["Al", "3g", 0.7765, 0, 0.5], ["Ge", "2d", "1/3", "2/3", 0.5]], "relaxed_in": "r²SCAN", "starting_structure": "a calculated one, made by putting other elements into a structure from the Materials Project or the Crystallography Open Database, with its cell estimated from like compounds, by learned potentials and a fit to DFT's volumes"}, "values": {"unscreened_plasma_energy_of_free_electrons_eV": 2.35, "least_unscreened_plasma_energy_over_polarisations_eV": 2.13, "polarisation_of_plasmon_and_onset": "across c", "lowest_plasmon_eV": 15.08, "interband_onset_eV": null, "reflectance_percent": {"450 nm": 52, "550 nm": 52, "633 nm": 54, "650 nm": 54}, "permittivity_at_633_nm": {"ε1": 10, "ε2": 27}, "interband_ε2": {"0.5 eV": 11, "0.75 eV": 9.9, "1 eV": 18, "1.25 eV": 24, "1.5 eV": 23, "2 eV": 26, "3 eV": 21, "5 eV": 10}, "colour_CIELAB": {"L*": 77, "a*": 1, "b*": 0, "C*": 1}, "sunlight_absorbed_by_an_opaque_piece_percent": 49, "daylight_through_a_10_nm_film_percent": 19, "width_of_hyperbolic_range_eV": 0.0, "absorption_of_a_small_sphere_in_water_um2_per_um3": {"400 to 700 nm": 10, "700 to 1350 nm": 3.1}, "mean_interband_ε2_from_800_to_2500_nm": 17}, "ground_state": {"method": "r²SCAN", "program": "dft", "energy_above_hull_meV_per_atom": 11, "magnetic_order": "ferromagnetic", "kind_of_order_is_decided_in_this_method": false}, "notes_on_the_results": {"notes": ["The free electrons' plasma energy is 2.35 eV (2.4 across c and 2.1 along c). The plasmon is given for light polarised across c, where the crystal conducts best. That polarisation's ε₁ first rises through zero at 0.54 eV, but with an ε₂ of 16 that is too damped to count as a plasmon. The lowest zero that is sharp, or has little loss, is the plasmon at 15.08 eV.", "Up to 8 eV, the mean ε₂ of the transitions between bands has a local peak of 27 at 1.9 eV. For light polarised across c, the ε₂ of the transitions between bands is already over 1 at 0.3 eV, the lowest energy that is looked at, so no onset is given. A clear window, in which it stays under 1 just above the plasmon, is looked for only where the plasmon lies under 5 eV.", "At 633 nm, depending on the polarisation, it reflects 57% across c and 48% along c, a contrast of 8 points by the unrounded values.", "The absorption of a small sphere of it in water has no strong, clear peak between 0.5 and 5 eV, but rises to 52 μm² per μm³ by 5 eV. The sphere's plasmon needs ε₁ near −3.5 and a small ε₂.", "From 3.90 eV to 4.61 eV, ε₁ is negative for one polarisation and positive for another, and that is the widest of several such stretches. But to count as hyperbolic it has to be larger in size than ε₂ in both, and no such range is 0.05 eV wide. Within that stretch it comes nearest at 4.48 eV, where ε is −3.4 + 11i across c and 1.2 + 12i along c.", "The remaining notes are on the crystal's structure and ground state.", "The magnetic order is undecided, since the lowest states are too close to rank with confidence."]}, "run_times": {"this_property": ["r²SCAN single point with independent-particle optics (9 atoms, 588 k-points, 93 empty bands, k·p interpolation between the k-points, spin-polarised): 81 min on 4 vCPUs (Intel Xeon)."]}}